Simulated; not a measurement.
{"formula": "Ba4TeSe3", "space_group": "Pmmm", "property": "Raman spectrum", "method": {"name": "harmonic modes at Γ, from force constants by displacements in r²SCAN+rVV10, and Born charges and Raman tensors by perturbation theory in r²SCAN, with Placzek's formula for a powder's areas at 532 nm and 300 K, off resonance", "program": "The DFT code, with our own scripts for the modes, their symmetries and their areas", "known_error": "In our tests on 40 insulators, half of 110 measured Raman lines were met within 1.4%, and nine in ten within 7%; the line of largest area was the one that is measured strongest in 8 of 10 crystals (whose spectra we took from memory), and no efficiency was set against a measured one."}, "notes": ["Strongest means of largest area. Widths aren't calculated, and a narrow line may stand taller.", "Only a few kinds of bond are examined in naming a mode's motion, so it may also stretch others.", "The values leave out spin–orbit coupling.", "The remaining notes are on the crystal's structure and ground state.", "The gap in r²SCAN+rVV10 is typically 20 to 30% too narrow, by our tests.", "With spin–orbit coupling a gap in r²SCAN+rVV10 is usually too narrow, so it needn't be nearer the real one than the gap without."], "caution": "Some of these results are doubtful; see the notes after them.", "structure": {"cell": {"a": 4.738, "b": 6.729, "c": 9.503}, "sites": [["Ba", "1a", 0, 0, 0], ["Ba", "1c", 0, 0, 0.5], ["Ba", "2t", 0.5, 0.5, 0.2625], ["Te", "1e", 0, 0.5, 0], ["Se", "1g", 0, 0.5, 0.5], ["Se", "2s", 0.5, 0, 0.253]], "relaxed_in": "r²SCAN+rVV10", "starting_structure": "a calculated one from the Open Quantum Materials Database"}, "values": {"lines_allowed_by_symmetry": 6, "strongest_line_cm-1": 136, "strongest_line_percent_of_area": 64, "strongest_line_efficiency_1e-9_per_cm_per_sr": 9.7, "total_efficiency_1e-9_per_cm_per_sr": 15, "lines": [{"frequency_cm-1": 57, "symmetry": "B3g", "area_percent_of_strongest": "<1", "kinetic_energy_and_motion": "Ba 75%, Se 25%"}, {"frequency_cm-1": 81, "symmetry": "B2g", "area_percent_of_strongest": 24, "kinetic_energy_and_motion": "Ba 94%"}, {"frequency_cm-1": 99, "symmetry": "B2g", "area_percent_of_strongest": "<1", "kinetic_energy_and_motion": "Se 94%; stretches Ba–Se"}, {"frequency_cm-1": 102, "symmetry": "B3g", "area_percent_of_strongest": 9, "kinetic_energy_and_motion": "Se 75%, Ba 25%; stretches Ba–Se"}, {"frequency_cm-1": 106, "symmetry": "Ag", "area_percent_of_strongest": 24, "kinetic_energy_and_motion": "Ba 64%, Se 36%"}, {"frequency_cm-1": 136, "symmetry": "Ag", "area_percent_of_strongest": 100, "kinetic_energy_and_motion": "Se 64%, Ba 36%"}], "optical_modes_by_where_symmetry_allows_them": {"Raman": "2Ag + 2B2g + 2B3g", "infrared": "5B1u + 5B2u + 5B3u"}, "mean_electronic_permittivity": 4.96}, "ground_state": {"method": "r²SCAN+rVV10", "program": "dft", "energy_above_hull_meV_per_atom": 19, "magnetic_order": "none"}, "notes_on_the_results": {"notes": ["In the vibration at 136 cm⁻¹, with the largest move of an atom taken as 0.1 Å, the first-order changes of length include −0.07 to +0.07 Å for Ba–Se (3.27 to 3.38 Å long, and changing most at 3.38) and −0.04 to 0.00 Å for Ba–Te (3.36 to 3.44 Å long, and changing most at 3.44).", "For the three strongest lines, the sites with at least 15% of the kinetic energy are: Se2 (64%) and Ba3 (36%) in the Ag line at 136 cm⁻¹; Ba3 (94%) in the B2g line at 81 cm⁻¹; Ba3 (64%) and Se2 (36%) in the Ag line at 106 cm⁻¹. An element's sites are numbered in the structure's order.", "With a least direct gap of only 2.11 eV in r²SCAN+rVV10, the Raman strengths are rough, and in our test a gap of 1.2 eV gave ZnO the wrong strongest line. They grow fast as a gap narrows, so any error in the gap shows in them, and a laser of 2.33 eV that is near the real gap, or above it, gives other strengths, by resonance.", "A separate calculation of its harmonic spectrum, by frozen waves, found no imaginary mode at its own wavevectors."]}, "run_times": {"this_property": ["r²SCAN+rVV10 finite-difference Γ-point phonons with their ground state (8 atoms, 48 k-points): 35 s on 16 vCPUs (AMD EPYC).", "r²SCAN DFPT permittivity and Born charges with their ground state (8 atoms, 48 k-points, further k-points of its own for the field's response): 33 s on 16 vCPUs (AMD EPYC).", "r²SCAN DFPT Raman tensors and χ⁽²⁾ with their ground state (8 atoms, 60 k-points, 192-point k-mesh for the density and further k-points of its own for the field's response): 3.4 min on 16 vCPUs (Intel Xeon).", "Together these used 73 vCPU-minutes."]}}